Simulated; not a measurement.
{"formula": "YSbO3", "space_group": "R3m", "property": "refractive index and optical absorption", "method": {"name": "r²SCAN by independent particles, moved to HSE06's gap, without excitons, local fields, phonons or spin–orbit coupling", "program": "dft", "known_error": "In our tests on 54 crystals with direct gaps over 1.2 eV, it missed the refractive index measured below the gap by 3% on average, while Abbe numbers were about a quarter too high, and absorption near the edge was often only half the measured."}, "notes": ["Coordinates of k are in the reciprocal axes of the conventional cell.", "The remaining notes are on the crystal's structure and ground state.", "The gap in r²SCAN is typically 20 to 30% too narrow, by our tests."], "values": {"refractive_index_at_long_wavelengths": 1.93, "electronic_permittivity": 3.72, "refractive_index_at_589_nm": 1.98, "refractive_index_at_589_nm_by_polarisation": {"across c": 2.0, "along c": 1.93}, "birefringence_at_long_wavelengths": 0.053, "birefringence_at_589_nm": 0.064, "abbe_number": 27, "onset_of_direct_absorption_at_1_per_μm_eV": 4.9, "onset_above_band_gap_eV": 0.13, "onset_of_direct_absorption_at_10_per_μm_eV": 4.98, "direct_absorption_at_589_nm_per_μm": 0, "efficiency_of_an_ideal_solar_cell_0.5_μm_thick_by_direct_absorption_percent": 0.0}, "structure": {"cell": {"a": 6.221, "c": 7.939}, "sites": [["Y", "3a", 0, 0, 0], ["Sb", "3a", 0, 0, 0.3834], ["O", "9b", 0.1884, 0.8116, 0.8962]], "relaxed_in": "r²SCAN", "starting_structure": "a calculated one from the Alexandria database"}, "ground_state": {"method": "r²SCAN", "program": "dft", "energy_above_hull_meV_per_atom": 120, "magnetic_order": "none"}, "notes_on_the_results": {"notes": ["Every transition is moved up by 0.75 eV, which makes the least direct gap 4.90 eV, as in HSE06. The band gap in HSE06 is 4.77 eV, and without phonons nothing is absorbed between the two.", "The transition across r²SCAN's least direct gap, at the zone-boundary point k = (0.5, 0, 0.5), is allowed: its Kane energy 2|p|²/m is 1.93 eV, as a mean over polarisations.", "Up to 12 eV, the mean ε₂, smoothed by 0.1 eV, has peaks of 4.5 at 7.0 eV, 5.5 at 8.4 eV and 5.7 at 9.2 eV.", "The onsets share the error of HSE06's gap. In our tests on crystals other than halides to which it gave 4 to 6 eV, HSE06 missed 14 measured band gaps by 0.4 eV on average, nearly always too narrow, and 28 edges of absorption by as much, either way."]}, "run_times": {"this_property": ["HSE06 single point with band energies (5 atoms, 54 k-points, bands at 3 k-points): 10 s on 16 vCPUs (AMD EPYC).", "r²SCAN single point with independent-particle optics (5 atoms, 196 k-points, 98-point k-mesh for the optics, 46 bands, k·p interpolation between the k-points): 20 s on 4 vCPUs (AMD EPYC).", "r²SCAN single point with independent-particle optics (5 atoms, 196 k-points, 1 k-point for the optics, 16 empty bands): 7 s on 4 vCPUs (AMD EPYC).", "Together these used 4.5 vCPU-minutes."]}}